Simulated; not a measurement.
{"formula": "Y3IrC4", "space_group": "Immm", "property": "optical response and colour of a metal", "method": {"name": "r²SCAN", "program": "dft", "known_error": "In our tests on 21 metals, its reflectance near 633 nm missed the measured one by 4 percentage points in the median, but by 19 to 28 in copper, TiN and AuAl₂, and in an earlier test by 38 in VN."}, "notes": ["The spectrum is that of independent particles, without local fields or spin–orbit coupling. The free electrons' damping isn't calculated, but taken as 0.1 eV. The transitions between bands are smeared by 0.1 eV, and their lifetimes, which would smooth peaks and dips, are left out.", "A reflectance is a flat surface's at normal incidence, and the colour is that of its mirror reflection in daylight. They and ε are means over polarisations. The film is free-standing and has that mean ε, and the sunlight is AM1.5G. The sphere is far smaller than the wavelength, and a value for a range is a mean over photon energy. The dip is the lowest clear local minimum from 390 to 750 nm, and its place is only rough.", "The lowest plasmon is taken as the first energy at which ε₁ rises through zero with an ε₂ under 2, or under 5 if that zero is sharp. The strongest peak of energy loss can lie far higher. Over 8 eV ε₁ often grazes zero, so the plasmon can be many eV wide, and another zero could have counted. Its energy hasn't been tested against measurement."], "structure": {"cell": {"a": 3.795, "b": 4.536, "c": 12.936}, "sites": [["Y", "2a", 0, 0, 0], ["Y", "4j", 0.5, 0, 0.3121], ["Ir", "2c", 0.5, 0.5, 0], ["C", "8l", 0, 0.3393, 0.3769]], "relaxed_in": "r²SCAN", "starting_structure": "a guess, made by putting other elements into another crystal's structure, and relaxing or resizing it with learned potentials"}, "values": {"unscreened_plasma_energy_of_free_electrons_eV": 3.55, "least_unscreened_plasma_energy_over_polarisations_eV": 2.03, "polarisation_of_plasmon_and_onset": "along b", "lowest_plasmon_eV": 14.12, "interband_onset_eV": null, "reflectance_percent": {"450 nm": 40, "550 nm": 38, "633 nm": 35, "650 nm": 35}, "permittivity_at_633_nm": {"ε1": 8.0, "ε2": 9.6}, "dip_in_reflectance": {"wavelength_nm": 660, "reflectance_percent": 35}, "interband_ε2": {"0.5 eV": 8.5, "0.75 eV": 8.0, "1 eV": 9.9, "1.25 eV": 13, "1.5 eV": 12, "2 eV": 9.7, "3 eV": 12, "5 eV": 7.0}, "colour_CIELAB": {"L*": 68, "a*": -1, "b*": -3, "C*": 3}, "sunlight_absorbed_by_an_opaque_piece_percent": 58, "daylight_through_a_10_nm_film_percent": 36, "width_of_hyperbolic_range_eV": 0.24, "absorption_of_a_small_sphere_in_water_um2_per_um3": {"400 to 700 nm": 12, "700 to 1350 nm": 7.9}, "mean_interband_ε2_from_800_to_2500_nm": 10}, "ground_state": {"method": "r²SCAN", "program": "dft", "energy_above_hull_meV_per_atom": 79, "magnetic_order": "none"}, "notes_on_the_results": {"notes": ["The free electrons' plasma energy is 3.55 eV (3.5 along a, 4.6 along b and 2.0 along c). The plasmon is given for light polarised along b, where the crystal conducts best. That polarisation's ε₁ first rises through zero at 1.02 eV, but with an ε₂ of 13 that is too damped to count as a plasmon. The lowest zero that is sharp, or has little loss, is the plasmon at 14.12 eV.", "Up to 8 eV, the mean ε₂ of the transitions between bands has local peaks of 13 at 1.3 eV and 12 at 2.8 eV. For light polarised along b, the ε₂ of the transitions between bands is already over 1 at 0.3 eV, the lowest energy that is looked at, so no onset is given. A clear window, in which it stays under 1 just above the plasmon, is looked for only where the plasmon lies under 5 eV.", "At 633 nm, by axis, ε is 6.8 + 5.9i along a, 10 + 14i along b and 7.2 + 9.2i along c. Depending on the polarisation, it reflects 28% along a, 42% along b and 35% along c, a contrast of 14 points.", "Between 0.5 and 5 eV, a small sphere of it in water absorbs with its most prominent peak at 0.94 eV, where its cross-section for each volume is 9.3 μm² per μm³ and ε is −2.4 + 5.5i for the polarisation that absorbs most. By 5 eV that cross-section has risen further, to 46. The sphere's plasmon needs ε₁ near −3.5 and a small ε₂.", "From 0.58 eV to 0.82 eV the crystal is hyperbolic: ε₁ is negative for one polarisation and positive for another, and in both larger in size than ε₂. The loss matters least at 0.72 eV, where ε is −12 + 7.3i along a, −22 + 15i along b and 16 + 10i along c. Its lower end is set by the positive ε₁, and just beyond it ε is 10 + 10i along c. Its upper end is set by the negative ε₁, and just beyond it ε is −6.4 + 6.4i along a."]}, "run_times": {"this_property": ["r²SCAN single point with independent-particle optics (8 atoms, 576 k-points, 89 bands, k·p interpolation between the k-points): 87 s on 4 vCPUs (AMD EPYC)."]}}